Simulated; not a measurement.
{"material": "MgRh on GaN(0001)", "family": "contacts to nitride semiconductors", "design": {"semiconductor": "GaN", "face": "(0001)", "contact": "MgRh"}, "name": "MgRh on GaN(0001)", "semiconductor": "GaN", "semiconductor_face": "(0001)", "contact": "MgRh", "contact_structure": "relaxed from COD 1539836", "contact_space_group": "Pm-3m", "spin": "none, so any magnetic order is left out", "terminating_element": null, "segregated_element": null, "method": "Periodic cells of alternating semiconductor and contact, each with two interfaces and its own orientation of the contact, which takes the strain. The learned potential PET-MAD chose each cell's endings and arrangement. Our DFT code then relaxed all but the semiconductor's middle in r²SCAN (PAW, 480 eV). A barrier joins r²SCAN's Fermi level to the bulk's HSE06 band edges through the electrostatic potential in that middle, with spin–orbit coupling in the valence edge. It is the named face's, and the interface energy is the mean of that face's and the opposite one's. The interface energy is against the bulk semiconductor and the strained contact, whose strain energy is the learned potential's, at the chemical potentials given, which are in the middle of any range that is left free, and against the pure element for any added atoms. That with no reservoir has each cell at the potentials that favour it least, of those that the two crystals allow. A relaxation has settled once its forces are under 0.12 eV/Å and the next step promises under 0.03 eV, or once they are under 0.35 eV/Å and two steps have gained under 0.03 eV.", "check_against_measurements": {"summary": "This method failed its comparison with measurements on such contacts. Against published electron barriers of 13 contacts on GaN and AlN, it was 1.16 eV off (root mean square), though studies of n-type and p-type layers differ by more than that among themselves. Within one study, the difference between two contacts was 1.00 eV off, which is worse than the 0.42 eV of predicting none. AlGaN₂, BN, most compounds and interface energies are unchecked. That comparison came before the search was made to favour stoichiometric faces, and a rerun of most of its cases was still worse than predicting none. The calculated gaps of GaN and AlN are 3.15 and 5.61 eV, against a measured 3.43 (Liu et al., MRS Proceedings) and 6.02 (Physical Review B 82, 075208, 2010). So these values are this method's, and aren't known to be a real contact's.", "properties": {}}, "notes": ["on this polar face the barrier is rough, as the potential's slope in the semiconductor's middle is followed in a straight line to the face", "every interface is clean and at 0 K; the search lets the outer 3 to 4 Å of each crystal mix, which for a reactive metal can take up most or all of the contact, as that may be only 11 Å thick", "the search is short and can miss the lowest arrangement, and the barriers have no image lowering or band bending", "the k-mesh is shifted to leave out the zone's centre, so states at a band's very edge aren't sampled; a negative barrier means that the Fermi level lies in the band, and its size is rough", "VASP supplied the band edges' small steps from the k-mesh to the true extrema, and the spin–orbit shift", "in choosing the cells, any more or less N than a stoichiometric face has was priced at whichever end of the semiconductor's range of chemical potentials favours it least", "the search could add or remove outer atoms, so the element that meets the contact needn't be the one that usually ends this face"], "caution": "Some of these results are doubtful; see the notes after them.", "electron_barrier_eV": 1.27, "hole_barrier_eV": 1.88, "hse06_band_gap_eV": 3.15, "interface_energy_J_per_m2": 1.48, "interface_energy_with_no_reservoir_J_per_m2": 1.9, "values_are": "means over the cells", "cells_without_a_result": 0, "barrier_standard_error_eV": 0.27, "barrier_standard_error_is": "from the 0.27 eV by which such a contact's cells usually scatter", "chemical_potentials_against_the_elements_eV": {"Ga": -0.65, "N": -0.65, "Mg": -0.47, "Rh": -0.47}, "cells": [{"contact_face": "(111)", "contact_strains_percent": [-3.5, -3.5], "area_angstrom2": 61.6, "formula": "Ga63Mg34N63Rh27", "electron_barrier_eV": 1.27, "hole_barrier_eV": 1.88, "interface_energy_J_per_m2": 1.48, "rough_electron_barrier_at_the_opposite_face_eV": 0.73, "k_mesh": [4, 4, 1], "largest_force_eV_per_angstrom": 0.028, "relaxation_settled": true, "thickest_mixed_layer_angstrom": 2.6, "contact_atoms": 61, "contact_atoms_over_3.6_angstrom_from_the_semiconductors": 41, "structure_from_the_learned_potential": {"lattice_angstrom": [[-1.594, 8.284, 0.0], [-6.377, -5.523, 0.0], [2.284, 2.834, 38.44]], "species": ["Rh", "Rh", "Rh", "Rh", "Mg", "Mg", "Mg", "Mg", "Rh", "Rh", "Rh", "Rh", "Mg", "Mg", "Mg", "Mg", "Mg", "Mg", "N", "N", "N", "N", "N", "N", "N", "Ga", "Ga", "Ga", "Ga", "Ga", "Ga", "Ga", "N", "N", "N", "N", "N", "N", "N", "Ga", "Ga", "Ga", "Ga", "Ga", "Ga", "Ga", "N", "N", "N", "N", "N", "N", "N", "Ga", "Ga", "Ga", "Ga", "Ga", "Ga", "Ga", "N", "N", "N", "N", "N", "N", "N", "Ga", "Ga", "Ga", "Ga", "Ga", "Ga", "Ga", "N", "N", "N", "N", "N", "N", "N", "Ga", "Ga", "Ga", "Ga", "Ga", "Ga", "Ga", "N", "N", "N", "N", "N", "N", "N", "Ga", "Ga", "Ga", "Ga", "Ga", "Ga", "Ga", "N", "N", "N", "N", "N", "N", "N", "Ga", "Ga", "Ga", "Ga", "Ga", "Ga", "Ga", "N", "Ga", "N", "N", "N", "Ga", "N", "Ga", "N", "N", "Ga", "Ga", "Ga", "Ga", "N", "N", "Ga", "N", "Ga", "Ga", "N", "N", "Mg", "N", "Ga", "Ga", "N", "Ga", "Mg", "Mg", "Mg", "Ga", "Rh", "Rh", "Rh", "Mg", "Mg", "Mg", "Mg", "Rh", "Rh", "Rh", "Rh", "Mg", "Mg", "Mg", "Mg", "Rh", "Rh", "Rh", "Rh", "Mg", "Mg", "Mg", "Mg", "Rh", "Rh", "Rh", "Rh", "Mg", "Mg", "Mg", "Mg", "Rh", "Rh", "Rh", "Rh", "Mg", "Mg", "Mg", "Mg"], "cartesian_positions_angstrom": [[-7.954, 2.048, -15.69], [-4.029, 0.656, -15.674], [-7.172, -2.048, -15.639], [-4.805, 4.836, -15.56], [-5.687, -3.939, -14.857], [-3.164, 2.92, -14.958], [-2.34, -1.054, -14.866], [-6.404, 0.224, -14.833], [-4.715, -1.676, -14.122], [-2.504, 5.213, -14.054], [-5.546, 2.597, -14.109], [-1.643, 1.247, -13.796], [-7.997, 1.86, -12.857], [-4.224, 0.652, -12.746], [-6.762, -1.605, -12.454], [-4.722, -4.372, -12.078], [-3.04, -1.914, -12.13], [-3.279, 3.61, -12.128], [-3.214, -0.047, -10.823], [-7.892, 2.777, -10.847], [-1.626, 2.854, -10.81], [-6.381, -0.066, -10.768], [-4.748, 2.815, -10.743], [-3.26, 5.521, -10.712], [-4.739, -2.796, -10.716], [-6.328, 1.776, -10.115], [-6.445, -3.653, -10.09], [-4.81, -0.937, -10.04], [-3.157, 1.79, -10.08], [-1.54, -0.867, -10.089], [-1.616, 4.679, -10.01], [-4.776, 4.601, -9.867], [-6.364, 1.835, -8.147], [-6.391, -3.673, -8.14], [-4.778, -0.926, -8.098], [-3.18, 1.827, -8.135], [-1.576, -0.907, -8.14], [-1.602, 4.616, -8.08], [-4.782, 4.601, -7.988], [-7.951, 2.768, -7.483], [-6.37, 0.007, -7.457], [-4.809, -2.755, -7.436], [-4.777, 2.73, -7.447], [-1.602, 2.765, -7.462], [-3.177, -0.007, -7.467], [-3.176, 5.55, -7.426], [-4.792, -2.76, -5.5], [-6.374, 0.002, -5.512], [-3.183, -0.003, -5.52], [-4.779, 2.751, -5.507], [0.007, 0.003, -5.53], [-1.596, 2.761, -5.518], [-3.184, 5.533, -5.493], [-6.381, -3.683, -4.862], [-1.59, 4.602, -4.863], [-4.78, -0.917, -4.863], [-6.377, 1.841, -4.862], [-1.587, -0.912, -4.861], [-3.184, 1.837, -4.862], [-4.783, 4.601, -4.867], [-6.377, -3.682, -2.917], [-1.594, 4.602, -2.917], [-4.783, -0.92, -2.917], [-6.377, 1.841, -2.917], [-1.594, -0.92, -2.917], [-3.188, 1.841, -2.917], [-4.783, 4.602, -2.917], [-4.783, -2.761, -2.277], [-6.377, 0.0, -2.277], [-3.188, 0.0, -2.277], [-4.783, 2.761, -2.277], [0.0, 0.0, -2.277], [-1.594, 2.761, -2.277], [-3.188, 5.522, -2.277], [-4.783, -2.761, -0.32], [-6.377, 0.0, -0.32], [-3.188, 0.0, -0.32], [-4.783, 2.761, -0.32], [0.0, 0.0, -0.32], [-1.594, 2.761, -0.32], [-3.188, 5.522, -0.32], [-6.377, -3.682, 0.32], [-1.594, 4.602, 0.32], [-4.783, -0.92, 0.32], [-6.377, 1.841, 0.32], [-1.594, -0.92, 0.32], [-3.188, 1.841, 0.32], [-4.783, 4.602, 0.32], [-6.377, -3.682, 2.277], [-1.594, 4.602, 2.277], [-4.783, -0.92, 2.277], [-6.377, 1.841, 2.277], [-1.594, -0.92, 2.277], [-3.188, 1.841, 2.277], [-4.783, 4.602, 2.277], [-4.783, -2.761, 2.917], [-6.377, 0.0, 2.917], [-3.188, 0.0, 2.917], [-4.783, 2.761, 2.917], [0.0, 0.0, 2.917], [-1.594, 2.761, 2.917], [-3.188, 5.522, 2.917], [-4.789, -2.756, 4.886], [-6.372, 0.007, 4.878], [-3.201, 0.003, 4.879], [-4.787, 2.754, 4.867], [0.014, 0.0, 4.876], [-1.597, 2.752, 4.877], [-3.191, 5.516, 4.872], [-6.38, -3.685, 5.52], [-1.583, 4.599, 5.482], [-4.791, -0.916, 5.527], [-6.366, 1.843, 5.529], [-1.592, -0.912, 5.468], [-3.199, 1.846, 5.512], [-4.791, 4.586, 5.49], [-1.581, 4.606, 7.431], [-3.156, 0.005, 8.066], [-4.792, 4.564, 7.44], [-6.352, 1.848, 7.506], [-6.384, -3.691, 7.489], [-6.43, 0.029, 8.132], [-1.593, -0.907, 7.406], [-3.2, 5.528, 7.968], [-3.202, 1.843, 7.473], [-4.805, -0.91, 7.529], [-7.976, 2.734, 8.109], [-1.614, 2.776, 8.094], [-4.76, 2.762, 8.208], [-4.765, -2.792, 8.077], [-3.201, 5.541, 9.855], [-7.978, 2.665, 10.031], [-1.512, -1.032, 10.714], [-1.675, 2.8, 10.009], [-3.034, 1.722, 10.835], [-4.83, -0.904, 10.366], [-4.705, -2.734, 10.05], [-4.72, 2.791, 10.228], [-6.392, -3.688, 10.55], [-3.152, -0.057, 10.064], [-1.83, 4.546, 10.716], [-4.7, 4.756, 10.756], [-6.458, 0.032, 10.258], [-6.39, 2.019, 10.9], [-3.4, -1.048, 12.828], [-4.246, 3.017, 12.741], [-6.973, 0.129, 12.745], [-6.508, -3.857, 13.169], [-3.231, 5.386, 13.025], [-6.61, 2.571, 13.499], [-2.484, 1.262, 13.414], [-5.662, 4.908, 14.449], [-2.563, 7.58, 14.443], [-1.742, 3.558, 14.441], [-4.878, 0.77, 14.551], [-3.306, -1.088, 15.398], [-4.106, 3.061, 15.375], [-7.288, 0.302, 15.347], [-6.504, -3.871, 15.525], [-3.298, 5.352, 16.269], [-6.484, 2.578, 16.33], [-2.528, 1.218, 16.314], [-5.706, -1.535, 16.313], [-2.514, 7.659, 17.219], [-5.7, 4.899, 17.186], [-1.712, 3.512, 17.194], [-4.898, 0.746, 17.235], [-4.106, 3.064, 18.138], [-7.297, 0.288, 18.118], [-3.31, -1.099, 18.147], [-6.491, -3.843, 18.199], [-3.301, 5.361, 19.033], [-6.495, 2.583, 19.05], [-2.517, 1.209, 19.039], [-5.699, -1.537, 19.065], [-4.896, 0.758, 19.991], [-1.72, 3.508, 19.967], [-5.695, 4.893, 19.959], [-2.514, 7.661, 19.993], [-4.108, 3.059, 20.887], [-7.285, 0.281, 20.841], [-3.322, -1.094, 20.879], [-6.482, -3.834, 20.886], [-5.7, -1.537, 21.825], [-2.504, 1.2, 21.715], [-6.514, 2.586, 21.752], [-3.296, 5.374, 21.72]]}, "structure_relaxed_in_r2scan": {"lattice_angstrom": [[-1.594, 8.284, 0.0], [-6.377, -5.523, 0.0], [2.249, 2.787, 38.523]], "species": ["Rh", "Rh", "Rh", "Rh", "Mg", "Mg", "Mg", "Mg", "Rh", "Rh", "Rh", "Rh", "Mg", "Mg", "Mg", "Mg", "Mg", "Mg", "N", "N", "N", "N", "N", "N", "N", "Ga", "Ga", "Ga", "Ga", "Ga", "Ga", "Ga", "N", "N", "N", "N", "N", "N", "N", "Ga", "Ga", "Ga", "Ga", "Ga", "Ga", "Ga", "N", "N", "N", "N", "N", "N", "N", "Ga", "Ga", "Ga", "Ga", "Ga", "Ga", "Ga", "N", "N", "N", "N", "N", "N", "N", "Ga", "Ga", "Ga", "Ga", "Ga", "Ga", "Ga", "N", "N", "N", "N", "N", "N", "N", "Ga", "Ga", "Ga", "Ga", "Ga", "Ga", "Ga", "N", "N", "N", "N", "N", "N", "N", "Ga", "Ga", "Ga", "Ga", "Ga", "Ga", "Ga", "N", "N", "N", "N", "N", "N", "N", "Ga", "Ga", "Ga", "Ga", "Ga", "Ga", "Ga", "N", "Ga", "N", "N", "N", "Ga", "N", "Ga", "N", "N", "Ga", "Ga", "Ga", "Ga", "N", "N", "Ga", "N", "Ga", "Ga", "N", "N", "Mg", "N", "Ga", "Ga", "N", "Ga", "Mg", "Mg", "Mg", "Ga", "Rh", "Rh", "Rh", "Mg", "Mg", "Mg", "Mg", "Rh", "Rh", "Rh", "Rh", "Mg", "Mg", "Mg", "Mg", "Rh", "Rh", "Rh", "Rh", "Mg", "Mg", "Mg", "Mg", "Rh", "Rh", "Rh", "Rh", "Mg", "Mg", "Mg", "Mg", "Rh", "Rh", "Rh", "Rh", "Mg", "Mg", "Mg", "Mg"], "cartesian_positions_angstrom": [[-7.934, 2.103, -15.731], [-4.021, 0.703, -15.714], [-7.151, -1.99, -15.663], [-4.79, 4.901, -15.65], [-5.648, -3.898, -14.882], [-3.16, 2.977, -14.999], [-2.321, -1.006, -14.89], [-6.392, 0.282, -14.853], [-4.698, -1.626, -14.134], [-2.496, 5.242, -14.04], [-5.516, 2.637, -14.091], [-1.621, 1.324, -13.827], [-8.02, 1.958, -12.935], [-4.12, 0.651, -12.826], [-6.762, -1.506, -12.491], [-4.72, -4.38, -12.06], [-3.044, -1.936, -12.144], [-3.258, 3.579, -12.142], [-3.219, -0.049, -10.817], [-7.893, 2.777, -10.849], [-1.634, 2.852, -10.79], [-6.391, -0.076, -10.743], [-4.748, 2.818, -10.721], [-3.267, 5.519, -10.695], [-4.735, -2.804, -10.699], [-6.335, 1.767, -10.132], [-6.449, -3.648, -10.101], [-4.812, -0.939, -10.052], [-3.169, 1.784, -10.082], [-1.541, -0.869, -10.106], [-1.624, 4.672, -10.007], [-4.776, 4.597, -9.866], [-6.369, 1.831, -8.144], [-6.396, -3.678, -8.137], [-4.781, -0.931, -8.094], [-3.186, 1.822, -8.126], [-1.58, -0.91, -8.14], [-1.609, 4.61, -8.068], [-4.786, 4.597, -7.977], [-7.956, 2.763, -7.49], [-6.374, 0.002, -7.464], [-4.813, -2.76, -7.442], [-4.783, 2.726, -7.453], [-1.607, 2.758, -7.466], [-3.18, -0.013, -7.472], [-3.181, 5.548, -7.43], [-4.795, -2.763, -5.498], [-6.376, -0.0, -5.511], [-3.185, -0.006, -5.518], [-4.782, 2.748, -5.504], [0.004, 0.0, -5.529], [-1.599, 2.758, -5.514], [-3.187, 5.531, -5.49], [-6.384, -3.686, -4.866], [-1.592, 4.6, -4.868], [-4.783, -0.92, -4.868], [-6.38, 1.838, -4.867], [-1.589, -0.914, -4.865], [-3.188, 1.834, -4.866], [-4.786, 4.598, -4.872], [-6.377, -3.682, -2.917], [-1.594, 4.602, -2.917], [-4.783, -0.92, -2.917], [-6.377, 1.841, -2.917], [-1.594, -0.92, -2.917], [-3.188, 1.841, -2.917], [-4.783, 4.602, -2.917], [-4.783, -2.761, -2.277], [-6.377, 0.0, -2.277], [-3.188, 0.0, -2.277], [-4.783, 2.761, -2.277], [0.0, 0.0, -2.277], [-1.594, 2.761, -2.277], [-3.188, 5.522, -2.277], [-4.783, -2.761, -0.32], [-6.377, 0.0, -0.32], [-3.188, 0.0, -0.32], [-4.783, 2.761, -0.32], [0.0, 0.0, -0.32], [-1.594, 2.761, -0.32], [-3.188, 5.522, -0.32], [-6.377, -3.682, 0.32], [-1.594, 4.602, 0.32], [-4.783, -0.92, 0.32], [-6.377, 1.841, 0.32], [-1.594, -0.92, 0.32], [-3.188, 1.841, 0.32], [-4.783, 4.602, 0.32], [-6.377, -3.682, 2.277], [-1.594, 4.602, 2.277], [-4.783, -0.92, 2.277], [-6.377, 1.841, 2.277], [-1.594, -0.92, 2.277], [-3.188, 1.841, 2.277], [-4.783, 4.602, 2.277], [-4.783, -2.761, 2.917], [-6.377, 0.0, 2.917], [-3.188, 0.0, 2.917], [-4.783, 2.761, 2.917], [0.0, 0.0, 2.917], [-1.594, 2.761, 2.917], [-3.188, 5.522, 2.917], [-4.788, -2.756, 4.879], [-6.365, 0.006, 4.87], [-3.198, 0.002, 4.87], [-4.782, 2.749, 4.86], [0.019, -0.001, 4.867], [-1.593, 2.748, 4.869], [-3.187, 5.514, 4.864], [-6.378, -3.689, 5.53], [-1.575, 4.594, 5.483], [-4.787, -0.916, 5.533], [-6.363, 1.84, 5.536], [-1.588, -0.911, 5.468], [-3.195, 1.843, 5.522], [-4.791, 4.581, 5.488], [-1.567, 4.599, 7.418], [-3.14, 0.004, 8.082], [-4.79, 4.554, 7.424], [-6.347, 1.844, 7.503], [-6.381, -3.697, 7.488], [-6.429, 0.028, 8.147], [-1.587, -0.908, 7.393], [-3.192, 5.519, 7.951], [-3.195, 1.841, 7.475], [-4.794, -0.911, 7.525], [-7.973, 2.724, 8.128], [-1.61, 2.777, 8.119], [-4.755, 2.758, 8.22], [-4.757, -2.803, 8.079], [-3.186, 5.529, 9.807], [-7.98, 2.656, 10.043], [-1.498, -1.076, 10.726], [-1.66, 2.802, 10.028], [-3.027, 1.727, 10.871], [-4.818, -0.907, 10.292], [-4.696, -2.746, 10.04], [-4.718, 2.789, 10.22], [-6.381, -3.698, 10.557], [-3.134, -0.053, 10.071], [-1.831, 4.556, 10.734], [-4.671, 4.764, 10.752], [-6.441, 0.033, 10.24], [-6.385, 2.023, 10.92], [-3.358, -0.987, 12.799], [-4.275, 3.048, 12.742], [-6.992, 0.165, 12.762], [-6.544, -3.883, 13.191], [-3.226, 5.411, 12.962], [-6.619, 2.581, 13.499], [-2.524, 1.308, 13.431], [-5.692, 4.938, 14.465], [-2.58, 7.592, 14.476], [-1.76, 3.575, 14.474], [-4.893, 0.807, 14.6], [-3.335, -1.061, 15.407], [-4.13, 3.102, 15.398], [-7.3, 0.312, 15.375], [-6.526, -3.855, 15.559], [-3.324, 5.38, 16.292], [-6.496, 2.596, 16.361], [-2.562, 1.244, 16.347], [-5.718, -1.512, 16.35], [-2.534, 7.682, 17.254], [-5.726, 4.929, 17.213], [-1.723, 3.536, 17.212], [-4.923, 0.762, 17.286], [-4.125, 3.087, 18.166], [-7.32, 0.311, 18.166], [-3.323, -1.078, 18.185], [-6.51, -3.824, 18.253], [-3.324, 5.371, 19.071], [-6.506, 2.598, 19.103], [-2.546, 1.231, 19.083], [-5.714, -1.516, 19.1], [-4.919, 0.766, 20.041], [-1.732, 3.524, 20.006], [-5.718, 4.908, 20.0], [-2.533, 7.676, 20.03], [-4.127, 3.067, 20.919], [-7.31, 0.295, 20.888], [-3.341, -1.085, 20.924], [-6.505, -3.828, 20.941], [-5.721, -1.529, 21.866], [-2.53, 1.21, 21.757], [-6.527, 2.595, 21.807], [-3.318, 5.377, 21.773]]}}], "notes_on_the_results": {"notes": ["in its cell the two crystals have mixed, so the interface isn't abrupt: the barrier there is that of the mixed layer found, and not of the contact's own crystal and face, and the interface energy includes the heat of that reaction, as far as this thin cell and short search let it go", "the search could add or remove atoms at the chemical potentials given, as if from a reservoir, and the interface energy includes what that gained; had the two crystals been their only source, with pure elements left over, the same cells would give 1.90 J/m², or less if those elements reacted in turn"]}, "run_times": ["structure search with the learned potential PET-MAD (187 atoms): 1,216 s on 16 vCPUs (AMD EPYC).", "r²SCAN relaxation in our DFT code (187 atoms): 351 s on 16 vCPUs (AMD EPYC).", "r²SCAN single point in our DFT code (187 atoms): 1,959 s on 16 vCPUs (AMD EPYC)."]}